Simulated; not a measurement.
{"formula": "Ra2CdWO6", "space_group": "Fm-3m", "property": "orbital make-up of the electronic states", "method": {"name": "r²SCAN, with Löwdin's projections of the states", "program": "our DFT code", "known_error": "In our tests on 61 crystals, our DFT code and VASP agreed within 0.05 eV on a centre and 1 point on a share nine times in ten, but another choice of orbitals often changes a share by 10 to 60% of itself, and typically moves a centre by 0.1 eV, or by 0.3 for an early metal's d and 0.7 for a metal's p."}, "notes": ["Our DFT code projects the states on free atoms' orbitals, made orthogonal by Löwdin's method, and our own script averages over energy, so counts and shares are approximate.", "A shell's centre is the mean energy of the middle 80% of its filled states, over all its element's atoms, and its marks are the means around their 10% and 90% points. Its count includes its share of the bonds, so a formally empty shell has one too.", "What a shell has below the lowest energy that is counted, as in the 2s bands of N, O and F, is left out, so its count can be short.", "In our tests against measurement (in arXiv:1505.05245 and arXiv:2007.11150), r²SCAN put the d states of Zn and Cd 1.6 to 3.2 eV too high.", "Energies are from the valence-band top, and states are counted down to −12 eV, or −17 for Cd 4d. A shell may have gaps between its marks, so its centre is a mean and needn't be a level. Weight in a distant band can pull a mark far out, and the centre too.", "The shares of the highest filled and the lowest empty state are means over any states that are degenerate with them. Those within 0.3 eV can differ, since a flatter band nearby can outweigh that state.", "The rest of the states lies in shells that aren't named, such as most elements' outer s, or in no orbital, as between the atoms. Most metals' empty p shells aren't projected on, so their neighbours' counts and shares take in part of that weight.", "The empty d shell of Ra is projected on for the shares, and not for the counts.", "The d shell of Ra is wide enough to take in part of the neighbours' states, so its weight in the filled states can be too high.", "These states are calculated without spin–orbit coupling, which would split W 5d.", "The remaining notes are on the crystal's structure and ground state.", "Nearly all the compounds of Ra from which the hull is built are copies of like elements' compounds, so a missing competing phase is likelier than usual.", "In a wide-gap oxide of Ti, V, Nb, Ta, Mo or W, the gap in r²SCAN is typically 0 to 15% below the measured edge of absorption, by our tests."], "structure": {"cell": {"a": 8.458}, "sites": [["Ra", "8c", 0.25, 0.25, 0.25], ["Cd", "4a", 0, 0, 0], ["W", "4b", 0.5, 0.5, 0.5], ["O", "24e", 0.272, 0, 0]], "relaxed_in": "r²SCAN", "starting_structure": "a guess, made by putting other elements into another crystal's structure, with its cell estimated from like compounds, by learned potentials and a fit to DFT's volumes"}, "values": {"filled_shells": {"Cd 4d": {"electrons_per_atom": 10.0, "centre_eV": -6.38, "lower_mark_eV": -6.8, "upper_mark_eV": -4.7}, "W 5d": {"electrons_per_atom": 3.1, "centre_eV": -3.74, "lower_mark_eV": -5.7, "upper_mark_eV": -3.0}, "O 2p": {"electrons_per_atom": 5.1, "centre_eV": -1.8, "lower_mark_eV": -4.7, "upper_mark_eV": -0.3}}, "shares_within_0.3_eV_of_the_valence_band_top_percent": {"O 2p": 94, "Cd 4d": 2, "Ra 6d": 1, "the rest": 2}, "shares_within_0.3_eV_of_the_conduction_band_bottom_percent": {"W 5d": 63, "O 2p": 21, "Ra 6d": 11, "the rest": 5}, "shares_of_the_highest_filled_state_percent": {"O 2p": 90, "Cd 4d": 7, "the rest": 3}, "shares_of_the_lowest_empty_state_percent": {"W 5d": 65, "Ra 6d": 15, "O 2p": 15, "Cd 4d": 1, "the rest": 4}}, "ground_state": {"method": "r²SCAN", "program": "our DFT code", "energy_above_hull_meV_per_atom": 0, "magnetic_order": "none"}, "run_times": {"this_property": ["Our DFT code, r²SCAN single point with density of states, 2 runs (10 atoms, 5×5×5 k-mesh, 12×12×12 k-mesh for the density of states): 9 to 10 s each on 16 vCPUs (Intel Xeon).", "Of these, the runs added for the analysis of the shells (methods run: r²SCAN) used 2.4 vCPU-minutes.", "Of these, the runs added for the analysis of the band edges (methods run: r²SCAN) used 2.7 vCPU-minutes.", "A calculation may also rest on runs that weren't added for it."]}}